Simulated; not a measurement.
{"formula": "V2RhAu", "space_group": "P4/mmm", "property": "Bader charges", "method": {"name": "r²SCAN, with Bader's analysis of the density", "program": "our DFT code", "known_error": "In our tests on over 100 crystals, our DFT code's and VASP's mean charges of an element differed by 0.01 e in the median, and by about 0.3 e at most, in perchlorates, where our DFT code's match a calculation with all the electrons."}, "notes": ["A Bader charge is not an oxidation state: in a salt it's usually smaller, and in an alloy it also counts how the atoms share the space.", "Our own script averages the atoms' charges, and gives any maximum of the density on a bond between two like atoms of a non-metal or metalloid to those atoms.", "Electrons between the atoms, as in an electride, count as an atom's unless the density has a maximum there.", "The values leave out spin–orbit coupling.", "The remaining notes are on the crystal's structure and ground state.", "r²SCAN can give a metal moments that are too large, or that the real one lacks, and can choose the wrong order."], "structure": {"cell": {"a": 3.851, "c": 3.897}, "sites": [["V", "2e", 0, 0.5, 0.5], ["Rh", "1a", 0, 0, 0], ["Au", "1c", 0.5, 0.5, 0]], "relaxed_in": "r²SCAN", "starting_structure": "a calculated one from the Alexandria database"}, "values": {"mean_charges_e": {"V": 1.01, "Rh": -0.82, "Au": -1.19}, "mean_basin_volumes_Å3": {"V": 10.5, "Rh": 17.3, "Au": 19.5}}, "ground_state": {"method": "r²SCAN", "program": "our DFT code", "energy_above_hull_meV_per_atom": 78, "magnetic_order": "antiferromagnetic"}, "run_times": {"this_property": ["Our DFT code, r²SCAN single point with Bader charges (4 atoms, 4,050 k-points, spin-polarised): 2.4 min on 16 vCPUs (Intel Xeon)."]}}